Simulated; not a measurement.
{"formula": "LaTi2Ni2", "space_group": "I4/mmm", "property": "optical response and colour of a metal", "method": {"name": "r²SCAN", "program": "dft", "known_error": "In our tests on 21 metals, its reflectance near 633 nm missed the measured one by 4 percentage points in the median, but by 19 to 28 in copper, TiN and AuAl₂, and in an earlier test by 38 in VN."}, "notes": ["The spectrum is that of independent particles, without local fields or spin–orbit coupling. The free electrons' damping isn't calculated, but taken as 0.1 eV. The transitions between bands are smeared by 0.1 eV, and their lifetimes, which would smooth peaks and dips, are left out.", "A reflectance is a flat surface's at normal incidence, and the colour is that of its mirror reflection in daylight. They and ε are means over polarisations. The film is free-standing and has that mean ε, and the sunlight is AM1.5G. The sphere is far smaller than the wavelength, and a value for a range is a mean over photon energy. The dip is the lowest clear local minimum from 390 to 750 nm, and its place is only rough.", "r²SCAN misplaces the f levels of La, so the transitions from or to them are unreliable.", "The lowest plasmon is taken as the first energy at which ε₁ rises through zero with an ε₂ under 2, or under 5 if that zero is sharp. The strongest peak of energy loss can lie far higher. Over 8 eV ε₁ often grazes zero, so the plasmon can be many eV wide, and another zero could have counted. Its energy hasn't been tested against measurement."], "values": {"unscreened_plasma_energy_of_free_electrons_eV": 4.18, "least_unscreened_plasma_energy_over_polarisations_eV": 3.82, "polarisation_of_plasmon_and_onset": "across c", "lowest_plasmon_eV": 12.99, "interband_onset_eV": null, "reflectance_percent": {"450 nm": 50, "550 nm": 52, "633 nm": 56, "650 nm": 56}, "permittivity_at_633_nm": {"ε1": -2.0, "ε2": 21}, "dip_in_reflectance": {"wavelength_nm": 420, "reflectance_percent": 48}, "interband_ε2": {"0.5 eV": 58, "0.75 eV": 49, "1 eV": 35, "1.25 eV": 31, "1.5 eV": 23, "2 eV": 20, "3 eV": 14, "5 eV": 9.3}, "plasmonic_quality_−ε1/ε2_at_633_nm": 0.1, "colour_CIELAB": {"L*": 78, "a*": 2, "b*": 3, "C*": 3}, "sunlight_absorbed_by_an_opaque_piece_percent": 41, "daylight_through_a_10_nm_film_percent": 25, "width_of_hyperbolic_range_eV": 0.0, "absorption_of_a_small_sphere_in_water_um2_per_um3": {"400 to 700 nm": 15, "700 to 1350 nm": 5.4}, "mean_interband_ε2_from_800_to_2500_nm": 38}, "structure": {"cell": {"a": 4.27, "c": 10.006}, "sites": [["La", "2a", 0, 0, 0], ["Ti", "4d", 0, 0.5, 0.25], ["Ni", "4e", 0, 0, 0.3754]], "relaxed_in": "r²SCAN", "starting_structure": "a calculated one from the Alexandria database"}, "ground_state": {"method": "r²SCAN", "program": "dft", "energy_above_hull_meV_per_atom": 109, "magnetic_order": "none"}, "notes_on_the_results": {"notes": ["The free electrons' plasma energy is 4.18 eV (4.3 across c and 3.8 along c). The plasmon is given for light polarised across c, where the crystal conducts best. That polarisation's ε₁ first rises through zero at 2.16 eV, but with an ε₂ of 14 that is too damped to count as a plasmon. The lowest zero that is sharp, or has little loss, is the plasmon at 12.99 eV.", "For light polarised across c, the ε₂ of the transitions between bands is already over 1 at 0.3 eV, the lowest energy that is looked at, so no onset is given. A clear window, in which it stays under 1 just above the plasmon, is looked for only where the plasmon lies under 5 eV.", "At 633 nm, depending on the polarisation, it reflects 54% across c and 60% along c, a contrast of 6 points.", "The absorption of a small sphere of it in water has no strong, clear peak between 0.5 and 5 eV, but rises to 54 μm² per μm³ by 5 eV. The sphere's plasmon needs ε₁ near −3.5 and a small ε₂.", "From 2.17 eV to 3.36 eV, ε₁ is negative for one polarisation and positive for another, and that is the widest of several such stretches. But to count as hyperbolic it has to be larger in size than ε₂ in both, and no such range is 0.05 eV wide. Within that stretch it comes nearest at 2.44 eV, where ε is 3.4 + 15i across c and −7.6 + 16i along c."]}, "run_times": {"this_property": ["r²SCAN single point with independent-particle optics (5 atoms, 600 k-points, 97 bands, k·p interpolation between the k-points): 41 s on 4 vCPUs (AMD EPYC)."]}}